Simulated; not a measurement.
{"formula": "Bi4Se2S", "space_group": "R-3m", "property": "electric field gradients and quadrupole couplings", "method": {"name": "r²SCAN+rVV10", "program": "dft", "known_error": "In our tests on 74 crystals, 83 quadrupole couplings of various elements lay typically 10% from the measured ones, and within 25% four times in five, though small ones can be far off."}, "notes": ["The gradients are for atoms at rest. Vzz is the tensor's principal value of largest size. A coupling is the size of eQVzz/h, for the isotope's tabulated quadrupole moment Q (Stone, IAEA, INDC(NDS)-0833, 2021, and for Bi arXiv:2503.19488). A site's number counts its element's sites in the structure's order. The gradients are calculated with harder PAW data than usual, which can change the gradients at elements other than Bi by about a tenth.", "Spin–orbit coupling is left out, which can move the gradients at and beside Bi. In our tests it moved some heavy elements' by next to nothing, and Bi's in Bi₂Se₃ by over half."], "caution": "Some of these results are doubtful; see the notes after them.", "values": {"sites": {"Bi1": {"Vzz_1e21_V_per_m2": 4.96, "asymmetry": 0.0, "Vzz_axis": "along c", "isotope": "209Bi", "quadrupole_coupling_size_MHz": 50.6, "highest_NQR_line_MHz": 8.43}, "Bi2": {"Vzz_1e21_V_per_m2": -6.48, "asymmetry": 0.0, "Vzz_axis": "along c", "isotope": "209Bi", "quadrupole_coupling_size_MHz": 66.2, "highest_NQR_line_MHz": 11.0}, "Se": {"Vzz_1e21_V_per_m2": -3.28, "asymmetry": 0.0}, "S": {"Vzz_1e21_V_per_m2": 0.19, "asymmetry": 0.0, "isotope": "33S", "quadrupole_coupling_size_MHz": 0.311, "highest_NQR_line_MHz": 0.155}}}, "structure": {"cell": {"a": 4.229, "c": 40.574}, "sites": [["Bi", "6c", 0, 0, 0.1452], ["Bi", "6c", 0, 0, 0.2907], ["Se", "6c", 0, 0, 0.4136], ["S", "3a", 0, 0, 0]], "relaxed_in": "r²SCAN+rVV10", "starting_structure": "a calculated one, made by putting other elements into a structure from the Materials Project or the Crystallography Open Database and relaxing it with the learned potential PET-OMat"}, "ground_state": {"method": "r²SCAN+rVV10", "program": "dft", "energy_above_hull_meV_per_atom": 11, "magnetic_order": "none"}, "notes_on_the_results": {"notes": ["At Bi1, a coarser mesh of k-points changes the gradient by 13%.", "At Bi2, a coarser mesh of k-points changes the gradient by 5%.", "By Löwdin's projections, Bi1's p orbital along the axis of Vzz holds 1.04 electrons, and the two across it 1.01 each on average; Bi2's p orbital along the axis of Vzz holds 0.80 electrons, and the two across it 0.77 each on average. These counts move charge from anions to cations, so they compare only between sites with like neighbours, and to about 0.03 electron. In our tests an imbalance of under 0.2 electron followed the gradient poorly.", "At Se and S, a coarser mesh of k-points may change the gradient by up to a quarter, or by 0.04 × 10²¹ V/m² where it is small.", "The remaining notes are on the crystal's structure and ground state.", "The ground state's bands, in r²SCAN+rVV10, touch or overlap only slightly, and that functional can close a real gap."]}, "run_times": {"this_property": ["r²SCAN+rVV10 single point with electric field gradients, 2 runs (7 atoms, 800 eV cutoff): 19 s (1,024 k-points) and 30 s (2,000 k-points) on 16 vCPUs (AMD EPYC).", "r²SCAN+rVV10 single point (7 atoms, 432 k-points): 19 s on 4 vCPUs (AMD EPYC).", "Together these used 14 vCPU-minutes."]}}